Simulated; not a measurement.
{"formula": "SrTiSi2O7", "space_group": "Cmcm", "property": "quasiparticle band gap", "method": {"name": "G₀W₀ from r²SCAN with the DFT code's correction for the incomplete basis, without phonons or spin–orbit coupling, but for the values that name the coupling", "program": "The DFT code, with the basis correction from", "known_error": "In our tests on 28 compounds of Ti, V or Cr, G₀W₀ from r²SCAN with the basis correction and the self-energy's diagonal alone missed 9 measured band gaps by 0.3 eV on average (by 6% in the median) and by 0.9 at worst, and was too wide in 7 and too narrow in 2. It lay from 0.27 eV below to 2.61 eV above the 19 measured optical gaps, which excitons can lower, and differed from them by 32% in the median. Spin–orbit coupling was included in 24 of those tests."}, "notes": ["For the gap with spin–orbit coupling, each band edge is moved as the coupling moves it in r²SCAN.", "Excitons absorb light below this gap: by some tens of meV in a covalent semiconductor, by up to several tenths of an eV in an oxide, and by 1 to 4 eV where molecular ions or separate groups, such as NO₂⁻ or VO₄³⁻, hold them.", "Coordinates of k are in the reciprocal axes of the conventional cell."], "values": {"band_gap_eV": 6.93, "gap_type": "indirect", "valence_top_at": "zone-boundary point k = (0, 0, 0.5)", "conduction_bottom_at": "zone-boundary point k = (0, 1, 0)", "least_direct_gap_eV": 6.99, "least_direct_gap_at": "zone-boundary point k = (0, 0, 0.5)", "numerical_error_eV": 0.25, "quasiparticle_weight_at_valence_top": 0.79, "quasiparticle_weight_at_conduction_bottom": 0.77, "gap_between_the_same_states_in_r²SCAN_eV": 4.25, "gap_between_the_same_states_with_bare_exchange_eV": null, "band_gap_with_spin_orbit_eV": 6.93, "least_direct_gap_with_spin_orbit_eV": 6.99}, "structure": {"cell": {"a": 5.352, "b": 14.462, "c": 7.083}, "sites": [["Sr", "4c", 0, 0.3011, 0.25], ["Ti", "4c", 0, 0.6085, 0.25], ["Si", "8f", 0, 0.1092, 0.5251], ["O", "4a", 0, 0, 0], ["O", "4c", 0, 0.4934, 0.25], ["O", "4c", 0, 0.8606, 0.25], ["O", "16h", 0.25, 0.154, 0.0622]], "relaxed_in": "r²SCAN", "starting_structure": "a calculated one from the Materials Project"}, "ground_state": {"method": "r²SCAN", "program": "dft", "energy_above_hull_meV_per_atom": 13, "band_gap_eV": 4.25, "magnetic_order": "none"}, "notes_on_the_results": {"notes": ["On 27 k-points, with the screening and the empty bands cut off at 100 eV, G₀W₀'s gap is an unconverged 6.92 eV between the final edge states. Extrapolating the mesh, from 12 and 27 points, changes that by +0.01 eV. The DFT code's own correction for the incomplete basis, taken from two further runs on that finer mesh, one without it and one with it and with the program's own choice of bands and screening cutoff, changes it by 0.00 eV. An edge lies between the mesh's points, where the correction is interpolated. The numerical error is about ±0.25 eV, mostly from the basis. The basis's share of that error isn't measured for this crystal, but is taken as 40% of the correction, and at least 0.25 eV.", "An edge lies at a k-point that only the coarser mesh has, so the gap with bare exchange isn't given.", "The compact d levels of Ti converge very slowly with the basis in GW, so where they form a band edge, the gap rests on the DFT code's correction for that basis, and may be off by a few tenths of an eV. Its accuracy isn't established for Ti, where the error may be larger.", "Spin–orbit coupling changes r²SCAN's gap by under 0.02 eV.", "As is usual, this G₀W₀ takes only the self-energy's diagonal, and linearises the quasiparticle equation. The weights Z are from the runs without the basis correction.", "The DFT code gives the quasiparticle levels and their correction for the basis, and our own scripts extrapolate them in k-points and interpolate them onto a denser mesh of k-points."]}, "run_times": {"this_property": ["G₀W₀@r²SCAN quasiparticle energies with their ground state (22 atoms, 12 k-points, 694 bands, 100 eV screening cutoff): 46 s on 4 vCPUs (AMD EPYC).", "G₀W₀@r²SCAN quasiparticle energies with their ground state (22 atoms, 3×3×3 k-mesh, 694 bands, 100 eV screening cutoff): 23 s on 16 vCPUs (AMD EPYC).", "r²SCAN single point with band energies, 2 runs (22 atoms, 48 k-points): 11 s (bands at 3 k-points) and 14 s (bands at 10 k-points) on 4 vCPUs (AMD EPYC).", "G₀W₀@r²SCAN quasiparticle energies without the basis correction, with their ground state (22 atoms, 3×3×3 k-mesh, 694 bands, 100 eV screening cutoff): 48 s on 4 vCPUs (Intel Xeon).", "G₀W₀@r²SCAN quasiparticle energies with the basis correction, with their ground state (22 atoms, 3×3×3 k-mesh, 444 bands, 100 eV screening cutoff): 46 s on 4 vCPUs (Intel Xeon).", "r²SCAN+SOC single point with band energies (22 atoms, 48 k-points, with a search for the band edges over many further k-points): 21 s on 16 vCPUs (AMD EPYC).", "Together these used 23 vCPU-minutes."]}}